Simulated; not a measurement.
{"material": "amorphous SiO₂/largely crystalline HfO₂ with an oxide layer of 75% Nb and 25% Sc", "family": "dipole layers between amorphous silica and largely crystalline hafnia", "design": {"dopant": "Sc", "codopant": "Nb", "share": 75}, "added_cations_1e14_per_cm2": {"Nb": 5.44, "Sc": 1.81}, "method": "Learned potentials made this structure. NEP89 quenched the two films, and PET-MAD relaxed them, and then, with every mass set to 25 u, melted the middle of the stack at 5000 K, held it at 3200 K for 4.5 ps, cooled it to 1400 K in 9 ps and then to 100 K, and relaxed it. r²SCAN at 500 eV (PAW, Γ point, dipole correction) then relaxed it for up to 12 steps, towards 0.12 eV/Å. Atoms tagged 0 stayed where the potentials put them, and those tagged 2 moved as one body. The undoped stacks' and crystalline oxides' values were calculated beforehand in the DFT code, with the same PAW files. A threshold shift is the vacuum step of a blank, which is the same stack with a layer of HfO₂, less this stack's.", "check_against_measurements": "This method missed its check: for six elements, differences between mean shifts were 0.32 V off, where 0.25 was allowed and predicting no change gives 0.44. That supports a large change's direction, and not its size. The other quantities are unchecked. No measured shift was compared for Nb. Measured with Sc alone, in other stacks: −0.05 V for a whole film of its oxide, with fixed charge taken out (Adachi et al., ECS Transactions 11(4), 157, 2007).", "limits": "There is no silicon channel, gate metal or fixed charge, and the layer was put at the interface by hand. The potentials have no explicit long-range electrostatics. PET-MAD's energies favour large dipoles more than r²SCAN's do, so it probably exaggerates differences between layers. The slab's free faces can set its gap. The melt's height is fixed by an assumed volume for each oxide, which the added thickness mostly repeats.", "note": "This is one small glass. Its step scatters from glass to glass by 0.6 to 1.2 V, depending on the layer, so only the mean of many is a prediction. A state's shares are as the DFT code divides it among the atoms, and another division would give other shares.", "zero_of_the_shifts": "The blank only adds HfO₂ to HfO₂, which should shift nothing, yet its vacuum step lies 0.26 ± 0.05 V from that of the stack with no layer, for an unknown cause. So the zero of these shifts is unsure by about that much, and those from the blank were mostly more negative than the measured ones. This layer's mean shift is negative from the blank and positive from the stack with no layer, so the calculation doesn't show which way it moves a threshold.", "threshold_shift_of_all_cells_V": {"mean": -0.205, "standard_error": 0.066, "cells": 126, "mean_from_the_stack_with_no_layer": 0.056}, "r2SCAN": {"vacuum_step_hafnia_less_silica_eV": -1.134, "slab_gap_eV": 3.171, "highest_filled_state_shares": {"O": 0.92, "Si": 0.0, "Hf": 0.05, "Nb": 0.01, "Sc": 0.01}, "lowest_empty_state_shares": {"O": 0.3, "Si": 0.0, "Hf": 0.03, "Nb": 0.66, "Sc": 0.01}, "threshold_shift_V": -0.865, "largest_force_left_eV_per_angstrom": 0.304, "dopants": {"Nb": {"effective_coordination_number": 4.47, "oxygen_bond_angstrom": 1.903, "share_of_its_oxygens_on_Si": 0.24, "share_of_its_oxygens_on_Hf": 0.52}, "Sc": {"effective_coordination_number": 5.48, "oxygen_bond_angstrom": 2.136, "share_of_its_oxygens_on_Si": 0.0, "share_of_its_oxygens_on_Hf": 0.85}}, "Si_O_Si_bridges": 45, "oxygens_on_one_Si": 6, "O_O_bonds": 0}, "HSE06_on_that_structure": {"vacuum_step_hafnia_less_silica_eV": -1.226, "slab_gap_eV": 4.208}, "structure_from_the_learned_potentials": {"cell_angstrom": [10.5, 10.5, 29.0], "elements": "O O O O Si O O Si O O O Si O O Si O O Si O O O O O O O O O O Si O Si O Si O O Si O Si O O O O Si O Si O O Si O O Si Si Si O O Si O O O O O Si Si O Si Si O Si Si Si O O O O O O O O O O O Hf Hf O Hf Hf O O O O O O O O O O O O O Hf O Hf O Hf O O O Hf O O O O Hf O O O O O Hf O Hf O Hf Hf Hf Hf Hf Hf Hf Hf O O O Hf Hf O O Hf O O O Hf O Hf O O O Nb O O O Nb Nb Sc O O O O O O O Sc O O O O O Nb Nb Nb", "tags": "10111101010011110011001101001001100010001001010101010111000000010100100111211111222121211122212122222212121112221111221211211111212212222222111211111111111111111111111111", "positions_angstrom": [[1.375, 1.92, 9.659], [8.316, 8.392, 5.191], [5.193, 3.275, 12.27], [1.382, 0.293, 11.778], [1.4, 1.841, 11.288], [4.722, 0.712, 12.359], [6.318, 6.711, 5.013], [4.308, 2.113, 11.577], [1.421, 1.264, 5.267], [8.689, 1.299, 10.604], [6.534, 1.057, 5.692], [5.37, 5.598, 5.704], [3.822, 9.936, 9.796], [4.369, 5.361, 9.489], [8.18, 5.508, 11.291], [1.799, 8.684, 17.887], [9.181, 1.003, 5.333], [1.27, 0.757, 8.564], [7.563, 10.107, 12.217], [8.324, 3.909, 11.618], [0.269, 9.429, 5.467], [5.67, 9.144, 5.499], [6.692, 5.751, 10.743], [3.223, 7.54, 8.63], [2.613, 5.385, 7.308], [4.482, 5.762, 12.134], [7.86, 4.992, 7.869], [8.038, 2.604, 7.049], [5.144, 6.116, 10.725], [3.978, 0.631, 5.468], [2.709, 4.539, 5.923], [9.146, 5.943, 10.02], [3.575, 8.364, 9.983], [3.137, 3.019, 6.221], [5.168, 0.045, 7.765], [8.206, 8.943, 8.092], [0.999, 9.866, 9.391], [0.126, 0.5, 5.85], [1.202, 4.577, 5.331], [2.591, 0.856, 7.637], [2.761, 2.489, 11.841], [9.595, 8.329, 7.513], [6.825, 8.054, 5.774], [4.945, 7.719, 10.558], [2.78, 1.459, 6.136], [4.52, 1.895, 9.962], [8.992, 4.563, 5.529], [4.804, 4.584, 13.18], [10.44, 6.802, 5.539], [3.428, 4.37, 13.982], [10.389, 5.257, 6.012], [1.136, 9.41, 10.957], [3.793, 6.082, 8.148], [10.396, 8.668, 11.678], [9.484, 3.476, 9.375], [7.81, 10.433, 10.626], [3.939, 5.173, 5.036], [8.042, 10.459, 7.526], [7.034, 8.044, 7.403], [0.086, 0.824, 7.463], [4.993, 6.322, 7.105], [9.786, 8.22, 5.898], [7.77, 4.099, 6.519], [8.321, 9.165, 9.711], [9.235, 4.966, 8.738], [4.963, 0.453, 9.31], [6.305, 4.276, 5.861], [5.329, 0.082, 6.142], [9.248, 2.819, 10.833], [7.97, 1.132, 6.414], [10.423, 5.112, 7.646], [2.346, 8.326, 11.033], [5.534, 7.115, 16.293], [9.85, 3.56, 20.317], [5.694, 7.039, 23.933], [9.776, 7.126, 20.318], [4.562, 3.497, 20.332], [7.008, 3.594, 19.876], [4.628, 10.498, 20.364], [6.99, 10.379, 16.762], [8.456, 1.787, 22.171], [1.736, 8.784, 23.559], [4.323, 0.036, 22.46], [4.433, 5.296, 18.471], [9.57, 3.537, 22.46], [5.875, 5.281, 19.878], [5.735, 5.282, 21.977], [7.156, 5.635, 18.166], [7.233, 1.802, 18.188], [7.184, 7.009, 20.27], [8.136, 7.033, 23.985], [2.884, 0.035, 23.984], [3.208, 5.286, 22.172], [6.417, 1.451, 14.563], [0.443, 7.037, 23.931], [1.92, 5.029, 18.222], [5.694, 3.535, 23.935], [0.486, 8.783, 21.974], [2.884, 3.535, 23.987], [1.736, 5.285, 23.559], [8.135, 0.034, 23.984], [6.988, 8.784, 23.561], [1.839, 0.001, 19.688], [1.737, 1.783, 23.56], [9.246, 3.222, 16.483], [0.485, 5.286, 21.973], [9.813, 10.433, 20.228], [0.683, 8.796, 19.808], [4.574, 7.1, 20.281], [3.207, 1.786, 22.171], [8.458, 8.784, 22.17], [8.456, 5.286, 22.169], [0.351, 9.184, 16.433], [1.782, 7.015, 19.836], [0.928, 6.257, 13.081], [9.601, 0.172, 16.55], [8.135, 3.537, 23.987], [5.734, 1.777, 21.977], [3.09, 6.856, 18.265], [0.484, 1.776, 21.975], [3.297, 3.504, 18.688], [7.089, 10.453, 19.873], [6.987, 1.783, 23.561], [5.734, 8.814, 19.89], [2.944, 0.123, 17.85], [0.622, 5.168, 19.84], [0.674, 1.8, 19.897], [8.321, 3.66, 18.103], [4.322, 3.536, 22.464], [5.935, 1.73, 19.884], [2.884, 7.035, 23.985], [5.735, 8.783, 21.977], [1.864, 3.473, 20.179], [9.573, 0.036, 22.458], [6.987, 5.285, 23.562], [3.207, 8.785, 22.17], [0.444, 3.537, 23.929], [4.322, 7.037, 22.46], [5.694, 0.036, 23.933], [0.443, 0.035, 23.931], [1.164, 3.578, 15.584], [8.493, 0.136, 18.372], [7.035, 8.397, 18.18], [9.573, 7.036, 22.458], [9.572, 5.452, 18.465], [9.736, 1.811, 18.491], [1.672, 0.168, 16.275], [10.148, 7.386, 13.1], [8.2, 6.24, 15.711], [5.847, 9.142, 14.546], [2.694, 6.443, 16.294], [2.623, 4.617, 15.665], [8.411, 7.03, 18.846], [0.237, 2.016, 16.586], [4.547, 1.724, 18.344], [10.353, 8.313, 14.747], [3.781, 3.527, 16.594], [9.689, 8.623, 18.216], [8.55, 6.442, 12.545], [4.46, 0.025, 16.369], [5.979, 4.999, 14.208], [5.887, 1.789, 16.599], [4.409, 8.78, 18.176], [0.092, 2.661, 11.74], [1.886, 1.986, 18.089], [6.645, 3.734, 16.696], [6.372, 0.232, 10.015], [6.623, 5.558, 15.95], [6.148, 0.09, 13.444], [5.699, 9.048, 16.571]]}, "structure_after_r2SCAN": {"cell_angstrom": [10.5, 10.5, 29.0], "elements": "O O O O Si O O Si O O O Si O O Si O O Si O O O O O O O O O O Si O Si O Si O O Si O Si O O O O Si O Si O O Si O O Si Si Si O O Si O O O O O Si Si O Si Si O Si Si Si O O O O O O O O O O O Hf Hf O Hf Hf O O O O O O O O O O O O O Hf O Hf O Hf O O O Hf O O O O Hf O O O O O Hf O Hf O Hf Hf Hf Hf Hf Hf Hf Hf O O O Hf Hf O O Hf O O O Hf O Hf O O O Nb O O O Nb Nb Sc O O O O O O O Sc O O O O O Nb Nb Nb", "tags": "10111101010011110011001101001001100010001001010101010111000000010100100111211111222121211122212122222212121112221111221211211111212212222222111211111111111111111111111111", "positions_angstrom": [[1.335, 1.915, 9.664], [8.316, 8.392, 5.191], [5.216, 3.002, 12.24], [1.271, 0.291, 11.77], [1.33, 1.841, 11.292], [4.517, 0.48, 12.245], [6.318, 6.711, 5.013], [4.213, 1.948, 11.554], [1.421, 1.264, 5.267], [8.684, 1.238, 10.608], [6.534, 1.057, 5.692], [5.37, 5.598, 5.704], [3.845, 9.844, 9.775], [4.324, 5.323, 9.484], [8.088, 5.433, 11.263], [1.661, 8.024, 17.788], [9.181, 1.003, 5.333], [1.27, 0.757, 8.564], [7.457, 9.977, 12.179], [8.211, 3.834, 11.552], [0.269, 9.429, 5.467], [5.67, 9.144, 5.499], [6.618, 5.727, 10.719], [3.213, 7.514, 8.662], [2.613, 5.385, 7.308], [4.46, 5.486, 12.168], [7.86, 4.992, 7.869], [8.038, 2.604, 7.049], [5.053, 6.005, 10.78], [3.978, 0.631, 5.468], [2.709, 4.539, 5.923], [9.092, 5.918, 10.034], [3.524, 8.309, 10.038], [3.137, 3.019, 6.221], [5.168, 0.045, 7.765], [8.206, 8.943, 8.092], [0.997, 9.86, 9.366], [0.126, 0.5, 5.85], [1.202, 4.577, 5.331], [2.591, 0.856, 7.637], [2.706, 2.443, 11.858], [9.595, 8.329, 7.513], [6.825, 8.054, 5.774], [4.806, 7.609, 10.732], [2.78, 1.459, 6.136], [4.395, 1.824, 9.928], [8.992, 4.563, 5.529], [4.889, 4.304, 13.176], [10.44, 6.802, 5.539], [3.588, 4.04, 14.086], [10.389, 5.257, 6.012], [1.067, 9.414, 10.935], [3.793, 6.082, 8.148], [10.308, 8.656, 11.597], [9.466, 3.462, 9.362], [7.765, 10.4, 10.628], [3.939, 5.173, 5.036], [8.042, 10.459, 7.526], [7.034, 8.044, 7.403], [0.086, 0.824, 7.463], [4.993, 6.322, 7.105], [9.786, 8.22, 5.898], [7.77, 4.099, 6.519], [8.266, 9.139, 9.704], [9.235, 4.966, 8.738], [4.931, 0.414, 9.302], [6.305, 4.276, 5.861], [5.329, 0.082, 6.142], [9.196, 2.78, 10.803], [7.97, 1.132, 6.414], [10.423, 5.112, 7.646], [2.281, 8.346, 11.063], [5.444, 6.513, 16.096], [9.593, 2.855, 20.064], [5.461, 6.342, 23.748], [9.531, 6.477, 20.118], [4.352, 2.808, 20.183], [6.792, 2.902, 19.699], [4.423, 9.792, 20.177], [6.812, 9.735, 16.472], [8.224, 1.091, 21.985], [1.504, 8.088, 23.374], [4.09, -0.661, 22.274], [4.239, 4.59, 18.319], [9.338, 2.841, 22.274], [5.688, 4.612, 19.707], [5.502, 4.585, 21.792], [6.938, 4.958, 18.051], [6.998, 1.139, 17.963], [6.965, 6.366, 20.033], [7.903, 6.337, 23.8], [2.651, -0.662, 23.798], [2.975, 4.589, 21.986], [6.13, 1.005, 14.492], [0.21, 6.34, 23.746], [1.75, 4.306, 18.023], [5.461, 2.838, 23.749], [0.254, 8.087, 21.789], [2.652, 2.838, 23.802], [1.503, 4.588, 23.374], [7.903, -0.662, 23.798], [6.756, 8.087, 23.375], [1.631, -0.667, 19.565], [1.504, 1.086, 23.374], [9.161, 2.621, 16.374], [0.252, 4.589, 21.788], [9.616, 9.743, 20.067], [0.458, 8.126, 19.651], [4.338, 6.426, 20.068], [2.974, 1.09, 21.985], [8.226, 8.088, 21.985], [8.223, 4.59, 21.984], [0.241, 8.502, 16.285], [1.55, 6.297, 19.686], [0.847, 5.951, 12.319], [9.437, -0.54, 16.316], [7.902, 2.84, 23.801], [5.502, 1.08, 21.792], [2.956, 6.228, 18.21], [0.251, 1.08, 21.79], [3.083, 2.799, 18.588], [6.896, 9.803, 19.678], [6.754, 1.087, 23.376], [5.582, 8.14, 19.694], [2.769, -0.554, 17.748], [0.438, 4.469, 19.652], [0.433, 1.073, 19.714], [8.236, 2.907, 18.04], [4.089, 2.84, 22.278], [5.745, 1.038, 19.714], [2.652, 6.338, 23.799], [5.502, 8.086, 21.791], [1.626, 2.781, 20.048], [9.34, -0.661, 22.273], [6.755, 4.588, 23.376], [2.974, 8.088, 21.984], [0.211, 2.84, 23.744], [4.09, 6.34, 22.275], [5.462, -0.66, 23.747], [0.211, -0.661, 23.746], [1.143, 2.933, 15.399], [8.213, -0.585, 18.064], [6.928, 7.836, 17.998], [9.34, 6.339, 22.272], [9.395, 4.758, 18.317], [9.514, 1.067, 18.282], [1.508, -0.486, 16.173], [10.21, 7.125, 12.775], [8.208, 5.955, 16.124], [5.573, 8.688, 14.279], [2.591, 5.831, 16.233], [2.566, 4.0, 15.669], [8.249, 6.363, 18.587], [0.097, 1.344, 16.388], [4.326, 1.04, 18.233], [10.594, 7.628, 14.543], [3.725, 2.768, 16.492], [9.553, 7.938, 18.02], [8.47, 6.328, 12.545], [4.214, -0.619, 16.232], [6.182, 4.677, 14.069], [5.553, 1.424, 16.454], [4.27, 8.097, 17.995], [0.027, 2.668, 11.736], [1.676, 1.316, 17.951], [6.545, 3.184, 16.476], [6.349, 0.282, 10.01], [6.667, 5.068, 15.917], [5.908, -0.285, 13.299], [5.494, 8.474, 16.321]]}, "run_times": ["melt and quench of 2 cells with the learned potential PET-MAD, 64 runs (170 atoms): 2,147 to 6,907 s each on 4 vCPUs (AMD EPYC, Intel Xeon).", "r²SCAN relaxation, 126 runs (170 atoms): 148 to 974 s each on 16 vCPUs (AMD EPYC, Intel Xeon).", "HSE06 single point, 4 runs (170 atoms): 543 to 800 s each on 16 vCPUs (AMD EPYC, Intel Xeon)."]}